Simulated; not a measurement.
{"formula": "Mn2Fe4GeSi", "space_group": "P-4m2", "property": "optical response and colour of a metal", "method": {"name": "r²SCAN", "program": "dft", "known_error": "In our tests on 21 metals, its reflectance near 633 nm missed the measured one by 4 percentage points in the median, but by 19 to 28 in copper, TiN and AuAl₂, and in an earlier test by 38 in VN."}, "notes": ["The spectrum is that of independent particles, without local fields or spin–orbit coupling. The free electrons' damping isn't calculated, but taken as 0.1 eV. The transitions between bands are smeared by 0.1 eV, and their lifetimes, which would smooth peaks and dips, are left out.", "A reflectance is a flat surface's at normal incidence, and the colour is that of its mirror reflection in daylight. They and ε are means over polarisations. The film is free-standing and has that mean ε, and the sunlight is AM1.5G. The sphere is far smaller than the wavelength, and a value for a range is a mean over photon energy.", "These are the figures of the magnetic order that is given, and can change much with that order. The plasma energy and colour can be far off if the moments are false.", "The lowest plasmon is taken as the first energy at which ε₁ rises through zero with an ε₂ under 2, or under 5 if that zero is sharp. The strongest peak of energy loss can lie far higher. Over 8 eV ε₁ often grazes zero, so the plasmon can be many eV wide, and another zero could have counted. Its energy hasn't been tested against measurement.", "The remaining notes are on the crystal's structure and ground state.", "r²SCAN puts the magnetic metals Cr, Fe and Co too low in energy beside many of their compounds, so one that has been made can seem unstable, most of all where that element is among its competing phases.", "r²SCAN can give a metal moments that are too large, or that the real one lacks, and can choose the wrong order."], "caution": "The crystal's structure or ground state is in some doubt; see the notes after the results.", "structure": {"cell": {"a": 3.779, "c": 6.72}, "sites": [["Mn", "2g", 0, 0.5, 0.2554], ["Fe", "1a", 0, 0, 0], ["Fe", "1c", 0.5, 0.5, 0.5], ["Fe", "2g", 0, 0.5, 0.7423], ["Ge", "1b", 0.5, 0.5, 0], ["Si", "1d", 0, 0, 0.5]], "relaxed_in": "r²SCAN", "starting_structure": "a calculated one from the Open Quantum Materials Database"}, "values": {"unscreened_plasma_energy_of_free_electrons_eV": 4.98, "least_unscreened_plasma_energy_over_polarisations_eV": 4.7, "polarisation_of_plasmon_and_onset": "along c", "lowest_plasmon_eV": 19.35, "interband_onset_eV": null, "reflectance_percent": {"450 nm": 50, "550 nm": 52, "633 nm": 53, "650 nm": 53}, "permittivity_at_633_nm": {"ε1": -0.22, "ε2": 19}, "interband_ε2": {"0.5 eV": 52, "0.75 eV": 29, "1 eV": 26, "1.25 eV": 23, "1.5 eV": 22, "2 eV": 18, "3 eV": 14, "5 eV": 8.0}, "plasmonic_quality_−ε1/ε2_at_633_nm": 0.01, "colour_CIELAB": {"L*": 77, "a*": 0, "b*": 2, "C*": 2}, "sunlight_absorbed_by_an_opaque_piece_percent": 42, "daylight_through_a_10_nm_film_percent": 25, "width_of_hyperbolic_range_eV": 0.0, "absorption_of_a_small_sphere_in_water_um2_per_um3": {"400 to 700 nm": 15, "700 to 1350 nm": 6.0}, "mean_interband_ε2_from_800_to_2500_nm": 28}, "ground_state": {"method": "r²SCAN", "program": "dft", "energy_above_hull_meV_per_atom": 73, "magnetic_order": "ferromagnetic"}, "notes_on_the_results": {"notes": ["The free electrons' plasma energy is 4.98 eV (4.7 across c and 5.5 along c). The plasmon is given for light polarised along c, where the crystal conducts best. That polarisation's ε₁ first rises through zero at 2.85 eV, but with an ε₂ of 13 that is too damped to count as a plasmon. The lowest zero that is sharp, or has little loss, is the plasmon at 19.35 eV.", "For light polarised along c, the ε₂ of the transitions between bands is already over 1 at 0.3 eV, the lowest energy that is looked at, so no onset is given. A clear window, in which it stays under 1 just above the plasmon, is looked for only where the plasmon lies under 5 eV.", "At 633 nm, by axis, ε is 1.8 + 18i across c and −4.3 + 20i along c. Depending on the polarisation, it reflects 50% across c and 58% along c, a contrast of 8 points.", "The absorption of a small sphere of it in water has no strong, clear peak between 0.5 and 5 eV, but rises to 52 μm² per μm³ by 5 eV. The sphere's plasmon needs ε₁ near −3.5 and a small ε₂.", "From 5.16 eV to 6.59 eV, ε₁ is negative for one polarisation and positive for another, and that is the widest of several such stretches. But to count as hyperbolic it has to be larger in size than ε₂ in both, and no such range is 0.05 eV wide. Within that stretch it comes nearest at 5.92 eV, where ε is 1.7 + 7.2i across c and −1.1 + 7.3i along c.", "The remaining notes are on the crystal's structure and ground state.", "The crystal's relaxation moved far from the starting structure."]}, "run_times": {"this_property": ["r²SCAN single point with independent-particle optics (8 atoms, 968 k-points, 484-point k-mesh for the optics, 129 bands, k·p interpolation between the k-points, spin-polarised): 5.4 min on 4 vCPUs (Intel Xeon)."]}}